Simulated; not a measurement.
{"series": "Guests in place of Si at the coincidence interface of B20 CoSi(001) with Ta-terminated WC-type TaN(0001)", "what_changes": "the guest", "about": "These values are gathered from the members' own records, and the series may have further members that aren't given here. A pair of members is compared in the methods that have both. The methods disagree on it if two put it in opposite orders, each by more than any stated margin, and it's otherwise too close to tell if one is within that margin. Signs are counted likewise. A percentage is null where the mean size is within the margin. Agreement between methods doesn't show that they're right.", "quantities": [{"quantity": "segregation energy, in eV: the guest's lowest form at the interface less its lowest in the bulk, so negative where it's bound", "methods_and_checks": [{"for": ["B in place of Si", "C in place of Si", "P in place of Si", "S in place of Si", "Cl in place of Si", "Cu in place of Si", "As in place of Si", "Sb in place of Si"], "about": "r²SCAN relaxations, from a learned potential's search, with the other methods as single points on those structures, scaled to their own lattices. They're at 0 K, with one guest in a small periodic cell. A guest is kept to its named sort of site, in the bulk too, though it may prefer another. In our tests on 6 cases at interfaces, twice the area moved the lowest segregation energy by 0.04 eV on average (8% of the mean size, and at most 0.11 eV), and the change in the work of separation by 0.07 eV on average (8% of the mean size, and at most 0.18 eV). Harder searches on other potentials found a form over 0.05 eV lower, in the bulk or at the interface, in none of 20 random cases, and on the faces in 4 of 20. None of those tests had a compound wire or SiO2. Too few measurements could be compared to pass or fail our segregation energies at interfaces. Against the only one, a loosely measured enthalpy at Al's interface with Al₂O₃, r²SCAN bound the guest too weakly, by 57% of the measured size."}, {"for": ["Co in place of Si"], "about": "r²SCAN relaxations, from a learned potential's search, with the other methods as single points on those structures, scaled to their own lattices. They're at 0 K, with one guest in a small periodic cell. A guest is kept to its named sort of site, in the bulk too, though it may prefer another. In our tests on 6 cases at interfaces, twice the area moved the lowest segregation energy by 0.04 eV on average (8% of the mean size, and at most 0.11 eV), and the change in the work of separation by 0.07 eV on average (8% of the mean size, and at most 0.18 eV). Harder searches on other potentials found a form over 0.05 eV lower, in the bulk or at the interface, in none of 20 random cases, and on the faces in 4 of 20. None of those tests had a compound wire or SiO2. Too few measurements could be compared to pass or fail our segregation energies at interfaces. Against the only one, a loosely measured enthalpy at Al's interface with Al₂O₃, r²SCAN bound the guest too weakly, by 57% of the measured size."}], "members": [{"member": "B in place of Si", "note": "r²SCAN gives CoSi moments here that are probably that functional's error, and which have moved its values at such interfaces by up to about 30%. So the other methods are the better guide. In r²SCAN, at the interface, the cell without the guest is magnetic, which may be an artefact.", "r²SCAN": -1.51, "PBEsol": -1.4, "RPBE": -1.28}, {"member": "C in place of Si", "note": "r²SCAN gives CoSi moments here that are probably that functional's error, and which have moved its values at such interfaces by up to about 30%. So the other methods are the better guide. In r²SCAN, at the interface, the final single point has forces of up to 0.27 eV/Å, so the form may lie somewhat lower. In r²SCAN, at the interface, the cell without the guest is magnetic, which may be an artefact.", "r²SCAN": -2.74, "PBEsol": -2.42, "RPBE": -2.34}, {"member": "P in place of Si", "note": "r²SCAN gives CoSi moments here that are probably that functional's error, and which have moved its values at such interfaces by up to about 30%. So the other methods are the better guide. In r²SCAN, at the interface, the cell without the guest is magnetic, which may be an artefact.", "r²SCAN": -0.96, "PBEsol": -0.86, "RPBE": -0.85}, {"member": "S in place of Si", "note": "r²SCAN gives CoSi moments here that are probably that functional's error, and which have moved its values at such interfaces by up to about 30%. So the other methods are the better guide. In r²SCAN, at the interface, the cell without the guest is magnetic, which may be an artefact.", "r²SCAN": -1.91, "PBEsol": -1.77, "RPBE": -1.68}, {"member": "Cl in place of Si", "note": "r²SCAN gives CoSi moments here that are probably that functional's error, and which have moved its values at such interfaces by up to about 30%. So the other methods are the better guide. In r²SCAN, at the interface, the cell without the guest is magnetic, which may be an artefact.", "r²SCAN": -2.25, "PBEsol": -2.02, "RPBE": -1.99}, {"member": "Co in place of Si", "note": "r²SCAN gives CoSi moments here that are probably that functional's error, and which have moved its values at such interfaces by up to about 30%. So the other methods are the better guide. In r²SCAN, at the interface, the cell without the guest is magnetic, which may be an artefact.", "r²SCAN": -1.2, "PBEsol": -1.16, "RPBE": -1.02}, {"member": "Cu in place of Si", "note": "r²SCAN gives CoSi moments here that are probably that functional's error, and which have moved its values at such interfaces by up to about 30%. So the other methods are the better guide. In r²SCAN, at the interface, the cell without the guest is magnetic, which may be an artefact.", "r²SCAN": -0.85, "PBEsol": -0.83, "RPBE": -0.75}, {"member": "As in place of Si", "note": "r²SCAN gives CoSi moments here that are probably that functional's error, and which have moved its values at such interfaces by up to about 30%. So the other methods are the better guide. In r²SCAN, at the interface, the cell without the guest is magnetic, which may be an artefact.", "r²SCAN": -0.63, "PBEsol": -0.58, "RPBE": -0.61}, {"member": "Sb in place of Si", "note": "r²SCAN gives CoSi moments here that are probably that functional's error, and which have moved its values at such interfaces by up to about 30%. So the other methods are the better guide. In r²SCAN, at the interface, the cell without the guest is magnetic, which may be an artefact.", "r²SCAN": -1.18, "PBEsol": -1.18, "RPBE": -1.15}], "agreement": {"margin": 0.05, "PBEsol against r²SCAN": {"on_each_member's_sign": {"agree": 9, "disagree": 0}, "on_each_pair's_order": {"agree": 34, "disagree": 0, "too_close_to_tell": 2}, "mean_difference": 0.112, "mean_absolute_difference_as_percent_of_the_mean_size": 7.6, "mean_absolute_difference_in_changes_between_members_as_percent_of_their_mean_size": 14.6}, "RPBE against r²SCAN": {"on_each_member's_sign": {"agree": 9, "disagree": 0}, "on_each_pair's_order": {"agree": 35, "disagree": 0, "too_close_to_tell": 1}, "mean_difference": 0.173, "mean_absolute_difference_as_percent_of_the_mean_size": 11.8, "mean_absolute_difference_in_changes_between_members_as_percent_of_their_mean_size": 17.4}}}, {"quantity": "change in the ideal work of separation, in eV for each guest, when the interface is parted into two free faces, with the guest on the face of the wire", "methods_and_checks": [{"for": ["B in place of Si", "C in place of Si", "S in place of Si", "Cl in place of Si", "Cu in place of Si", "As in place of Si", "Sb in place of Si"], "about": "r²SCAN relaxations, from a learned potential's search, with the other methods as single points on those structures, scaled to their own lattices. They're at 0 K, with one guest in a small periodic cell. A guest is kept to its named sort of site, in the bulk too, though it may prefer another. In our tests on 6 cases at interfaces, twice the area moved the lowest segregation energy by 0.04 eV on average (8% of the mean size, and at most 0.11 eV), and the change in the work of separation by 0.07 eV on average (8% of the mean size, and at most 0.18 eV). Harder searches on other potentials found a form over 0.05 eV lower, in the bulk or at the interface, in none of 20 random cases, and on the faces in 4 of 20. None of those tests had a compound wire or SiO2. This sort missed its lab check, of the sign of a guest's effect on adhesion. With the guest in the lowest form that counted on either face, r²SCAN (in some cases r²SCAN+rVV10) had the right sign in 12 of 13 cases where it lowers a measured adhesion, and in 6 of 11 where it raises one (3 of 11 before we found values on oxides' faces unsound, and stopped counting them). With the guest kept on the wire's face those were 9 of 13 and 9 of 11. Most of the measurements are loose, and a bare face can be far more reactive than a real one."}, {"for": ["Co in place of Si"], "about": "r²SCAN relaxations, from a learned potential's search, with the other methods as single points on those structures, scaled to their own lattices. They're at 0 K, with one guest in a small periodic cell. A guest is kept to its named sort of site, in the bulk too, though it may prefer another. In our tests on 6 cases at interfaces, twice the area moved the lowest segregation energy by 0.04 eV on average (8% of the mean size, and at most 0.11 eV), and the change in the work of separation by 0.07 eV on average (8% of the mean size, and at most 0.18 eV). Harder searches on other potentials found a form over 0.05 eV lower, in the bulk or at the interface, in none of 20 random cases, and on the faces in 4 of 20. None of those tests had a compound wire or SiO2. This sort missed its lab check, of the sign of a guest's effect on adhesion. With the guest in the lowest form that counted on either face, r²SCAN (in some cases r²SCAN+rVV10) had the right sign in 12 of 13 cases where it lowers a measured adhesion, and in 6 of 11 where it raises one (3 of 11 before we found values on oxides' faces unsound, and stopped counting them). With the guest kept on the wire's face those were 9 of 13 and 9 of 11. Most of the measurements are loose, and a bare face can be far more reactive than a real one."}], "members": [{"member": "B in place of Si", "note": "r²SCAN gives CoSi moments here that are probably that functional's error, and which have moved its values at such interfaces by up to about 30%. So the other methods are the better guide. In r²SCAN, at the interface, the cell without the guest is magnetic, which may be an artefact. In r²SCAN and RPBE, on the faces, the cell without the guest is magnetic, which may be an artefact. The clean CoSi parts more easily within itself, so this isn't where the joint would break, and its own atoms may also gain by staying on the other face.", "r²SCAN": 1.24, "PBEsol": 1.18, "RPBE": 1.06}, {"member": "C in place of Si", "note": "r²SCAN gives CoSi moments here that are probably that functional's error, and which have moved its values at such interfaces by up to about 30%. So the other methods are the better guide. In r²SCAN, at the interface, the final single point has forces of up to 0.27 eV/Å, so the form may lie somewhat lower. In r²SCAN, at the interface, the cell without the guest is magnetic, which may be an artefact. In r²SCAN and RPBE, on the faces, the cell without the guest is magnetic, which may be an artefact. The clean CoSi parts more easily within itself, so this isn't where the joint would break, and its own atoms may also gain by staying on the other face.", "r²SCAN": 1.28, "PBEsol": 0.99, "RPBE": 0.94}, {"member": "S in place of Si", "note": "r²SCAN gives CoSi moments here that are probably that functional's error, and which have moved its values at such interfaces by up to about 30%. So the other methods are the better guide. In r²SCAN, at the interface, the cell without the guest is magnetic, which may be an artefact. In r²SCAN and RPBE, on the faces, the cell without the guest is magnetic, which may be an artefact. The clean CoSi parts more easily within itself, so this isn't where the joint would break, and its own atoms may also gain by staying on the other face.", "r²SCAN": -0.61, "PBEsol": -0.39, "RPBE": -0.63}, {"member": "Cl in place of Si", "note": "r²SCAN gives CoSi moments here that are probably that functional's error, and which have moved its values at such interfaces by up to about 30%. So the other methods are the better guide. In r²SCAN, at the interface, the cell without the guest is magnetic, which may be an artefact. In r²SCAN and RPBE, on the faces, the cell without the guest is magnetic, which may be an artefact. The clean CoSi parts more easily within itself, so this isn't where the joint would break, and its own atoms may also gain by staying on the other face.", "r²SCAN": -3.16, "PBEsol": -2.4, "RPBE": -2.76}, {"member": "Co in place of Si", "note": "r²SCAN gives CoSi moments here that are probably that functional's error, and which have moved its values at such interfaces by up to about 30%. So the other methods are the better guide. In r²SCAN, at the interface, the cell without the guest is magnetic, which may be an artefact. In r²SCAN and RPBE, on the faces, the cell without the guest is magnetic, which may be an artefact. The clean CoSi parts more easily within itself, so this isn't where the joint would break, and its own atoms may also gain by staying on the other face.", "r²SCAN": 0.71, "PBEsol": 0.89, "RPBE": 0.72}, {"member": "Cu in place of Si", "note": "r²SCAN gives CoSi moments here that are probably that functional's error, and which have moved its values at such interfaces by up to about 30%. So the other methods are the better guide. In r²SCAN, at the interface, the cell without the guest is magnetic, which may be an artefact. In r²SCAN and RPBE, on the faces, the cell without the guest is magnetic, which may be an artefact. The clean CoSi parts more easily within itself, so this isn't where the joint would break, and its own atoms may also gain by staying on the other face.", "r²SCAN": 0.54, "PBEsol": 0.73, "RPBE": 0.6}, {"member": "As in place of Si", "note": "r²SCAN gives CoSi moments here that are probably that functional's error, and which have moved its values at such interfaces by up to about 30%. So the other methods are the better guide. In r²SCAN, at the interface, the cell without the guest is magnetic, which may be an artefact. In r²SCAN and RPBE, on the faces, the cell without the guest is magnetic, which may be an artefact. The clean CoSi parts more easily within itself, so this isn't where the joint would break, and its own atoms may also gain by staying on the other face.", "r²SCAN": -1.08, "PBEsol": -0.96, "RPBE": -0.99}, {"member": "Sb in place of Si", "note": "r²SCAN gives CoSi moments here that are probably that functional's error, and which have moved its values at such interfaces by up to about 30%. So the other methods are the better guide. In r²SCAN, at the interface, the cell without the guest is magnetic, which may be an artefact. In r²SCAN and RPBE, on the faces, the cell without the guest is magnetic, which may be an artefact. The clean CoSi parts more easily within itself, so this isn't where the joint would break, and its own atoms may also gain by staying on the other face.", "r²SCAN": -1.94, "PBEsol": -1.7, "RPBE": -1.7}], "agreement": {"margin": 0.05, "PBEsol against r²SCAN": {"on_each_member's_sign": {"agree": 8, "disagree": 0}, "on_each_pair's_order": {"agree": 27, "disagree": 0, "too_close_to_tell": 1}, "mean_difference": 0.17, "mean_absolute_difference_as_percent_of_the_mean_size": 19.5, "mean_absolute_difference_in_changes_between_members_as_percent_of_their_mean_size": 17.1}, "RPBE against r²SCAN": {"on_each_member's_sign": {"agree": 8, "disagree": 0}, "on_each_pair's_order": {"agree": 27, "disagree": 0, "too_close_to_tell": 1}, "mean_difference": 0.0325, "mean_absolute_difference_as_percent_of_the_mean_size": 12.7, "mean_absolute_difference_in_changes_between_members_as_percent_of_their_mean_size": 14.3}}}, {"quantity": "change in the ideal work of separation, in eV for each guest, when the interface is parted into two free faces, with the guest on the face of the other material", "methods_and_checks": [{"for": ["B in place of Si", "C in place of Si", "S in place of Si", "Cl in place of Si", "Cu in place of Si", "As in place of Si", "Sb in place of Si"], "about": "r²SCAN relaxations, from a learned potential's search, with the other methods as single points on those structures, scaled to their own lattices. They're at 0 K, with one guest in a small periodic cell. A guest is kept to its named sort of site, in the bulk too, though it may prefer another. In our tests on 6 cases at interfaces, twice the area moved the lowest segregation energy by 0.04 eV on average (8% of the mean size, and at most 0.11 eV), and the change in the work of separation by 0.07 eV on average (8% of the mean size, and at most 0.18 eV). Harder searches on other potentials found a form over 0.05 eV lower, in the bulk or at the interface, in none of 20 random cases, and on the faces in 4 of 20. None of those tests had a compound wire or SiO2. This sort missed its lab check, of the sign of a guest's effect on adhesion. With the guest in the lowest form that counted on either face, r²SCAN (in some cases r²SCAN+rVV10) had the right sign in 12 of 13 cases where it lowers a measured adhesion, and in 6 of 11 where it raises one (3 of 11 before we found values on oxides' faces unsound, and stopped counting them). With the guest kept on the wire's face those were 9 of 13 and 9 of 11. Most of the measurements are loose, and a bare face can be far more reactive than a real one."}, {"for": ["Co in place of Si"], "about": "r²SCAN relaxations, from a learned potential's search, with the other methods as single points on those structures, scaled to their own lattices. They're at 0 K, with one guest in a small periodic cell. A guest is kept to its named sort of site, in the bulk too, though it may prefer another. In our tests on 6 cases at interfaces, twice the area moved the lowest segregation energy by 0.04 eV on average (8% of the mean size, and at most 0.11 eV), and the change in the work of separation by 0.07 eV on average (8% of the mean size, and at most 0.18 eV). Harder searches on other potentials found a form over 0.05 eV lower, in the bulk or at the interface, in none of 20 random cases, and on the faces in 4 of 20. None of those tests had a compound wire or SiO2. This sort missed its lab check, of the sign of a guest's effect on adhesion. With the guest in the lowest form that counted on either face, r²SCAN (in some cases r²SCAN+rVV10) had the right sign in 12 of 13 cases where it lowers a measured adhesion, and in 6 of 11 where it raises one (3 of 11 before we found values on oxides' faces unsound, and stopped counting them). With the guest kept on the wire's face those were 9 of 13 and 9 of 11. Most of the measurements are loose, and a bare face can be far more reactive than a real one."}], "members": [{"member": "B in place of Si", "note": "r²SCAN gives CoSi moments here that are probably that functional's error, and which have moved its values at such interfaces by up to about 30%. So the other methods are the better guide. In r²SCAN, at the interface, the cell without the guest is magnetic, which may be an artefact. In r²SCAN and RPBE, on the faces, the cell without the guest is magnetic, which may be an artefact. The clean CoSi parts more easily within itself, so this isn't where the joint would break, and its own atoms may also gain by staying on the other face.", "r²SCAN": 1.94, "PBEsol": 2.75, "RPBE": 1.84}, {"member": "C in place of Si", "note": "r²SCAN gives CoSi moments here that are probably that functional's error, and which have moved its values at such interfaces by up to about 30%. So the other methods are the better guide. In r²SCAN, at the interface, the final single point has forces of up to 0.27 eV/Å, so the form may lie somewhat lower. In r²SCAN, at the interface, the cell without the guest is magnetic, which may be an artefact. In r²SCAN and RPBE, on the faces, the cell without the guest is magnetic, which may be an artefact. The clean CoSi parts more easily within itself, so this isn't where the joint would break, and its own atoms may also gain by staying on the other face.", "r²SCAN": 0.46, "PBEsol": 0.99, "RPBE": 0.31}, {"member": "S in place of Si", "note": "r²SCAN gives CoSi moments here that are probably that functional's error, and which have moved its values at such interfaces by up to about 30%. So the other methods are the better guide. In r²SCAN, at the interface, the cell without the guest is magnetic, which may be an artefact. In r²SCAN and RPBE, on the faces, the cell without the guest is magnetic, which may be an artefact. The clean CoSi parts more easily within itself, so this isn't where the joint would break, and its own atoms may also gain by staying on the other face.", "r²SCAN": -2.31, "PBEsol": -1.39, "RPBE": -2.18}, {"member": "Cl in place of Si", "note": "r²SCAN gives CoSi moments here that are probably that functional's error, and which have moved its values at such interfaces by up to about 30%. So the other methods are the better guide. In r²SCAN, at the interface, the cell without the guest is magnetic, which may be an artefact. In r²SCAN and RPBE, on the faces, the cell without the guest is magnetic, which may be an artefact. The clean CoSi parts more easily within itself, so this isn't where the joint would break, and its own atoms may also gain by staying on the other face.", "r²SCAN": -4.18, "PBEsol": -3.27, "RPBE": -3.74}, {"member": "Co in place of Si", "note": "r²SCAN gives CoSi moments here that are probably that functional's error, and which have moved its values at such interfaces by up to about 30%. So the other methods are the better guide. In r²SCAN, at the interface, the cell without the guest is magnetic, which may be an artefact. In r²SCAN and RPBE, on the faces, the cell without the guest is magnetic, which may be an artefact. The clean CoSi parts more easily within itself, so this isn't where the joint would break, and its own atoms may also gain by staying on the other face.", "r²SCAN": 1.52, "PBEsol": 2.06, "RPBE": 1.27}, {"member": "Cu in place of Si", "note": "r²SCAN gives CoSi moments here that are probably that functional's error, and which have moved its values at such interfaces by up to about 30%. So the other methods are the better guide. In r²SCAN, at the interface, the cell without the guest is magnetic, which may be an artefact. In r²SCAN and RPBE, on the faces, the cell without the guest is magnetic, which may be an artefact. The clean CoSi parts more easily within itself, so this isn't where the joint would break, and its own atoms may also gain by staying on the other face.", "r²SCAN": 1.15, "PBEsol": 1.55, "RPBE": 0.9}, {"member": "As in place of Si", "note": "r²SCAN gives CoSi moments here that are probably that functional's error, and which have moved its values at such interfaces by up to about 30%. So the other methods are the better guide. In r²SCAN, at the interface, the cell without the guest is magnetic, which may be an artefact. In r²SCAN and RPBE, on the faces, the cell without the guest is magnetic, which may be an artefact. The clean CoSi parts more easily within itself, so this isn't where the joint would break, and its own atoms may also gain by staying on the other face.", "r²SCAN": -1.39, "PBEsol": -0.53, "RPBE": -1.16}, {"member": "Sb in place of Si", "note": "r²SCAN gives CoSi moments here that are probably that functional's error, and which have moved its values at such interfaces by up to about 30%. So the other methods are the better guide. In r²SCAN, at the interface, the cell without the guest is magnetic, which may be an artefact. In r²SCAN and RPBE, on the faces, the cell without the guest is magnetic, which may be an artefact. The clean CoSi parts more easily within itself, so this isn't where the joint would break, and its own atoms may also gain by staying on the other face.", "r²SCAN": -1.88, "PBEsol": -0.86, "RPBE": -1.51}], "agreement": {"margin": 0.05, "PBEsol against r²SCAN": {"on_each_member's_sign": {"agree": 8, "disagree": 0}, "on_each_pair's_order": {"agree": 28, "disagree": 0}, "mean_difference": 0.749, "mean_absolute_difference_as_percent_of_the_mean_size": 40.4, "mean_absolute_difference_in_changes_between_members_as_percent_of_their_mean_size": 10.2}, "RPBE against r²SCAN": {"on_each_member's_sign": {"agree": 8, "disagree": 0}, "on_each_pair's_order": {"agree": 28, "disagree": 0}, "mean_difference": 0.0525, "mean_absolute_difference_as_percent_of_the_mean_size": 12.9, "mean_absolute_difference_in_changes_between_members_as_percent_of_their_mean_size": 12.8}}}]}